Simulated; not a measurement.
{"reaction": "[Sb(H₂PO₄)(OH)₂(H₂O)₂] + H₃PO₄ ⇌ [Sb(H₂PO₄)₂(OH)(H₂O)] + 2 H₂O", "what": "Exchange of hydroxide, oxide or water for H₃PO₄, to give Sb(III) with 2 × phosphate, at a net charge of 0", "ligand": {"name": "phosphate", "as_a_neutral_molecule": "H₃PO₄", "SMILES_without_its_movable_protons,_and_with_its_donors_numbered": "[O-:1]P([O-:2])([O-:3])=[O:4]"}, "about": "An equilibrium in water at 25 °C and infinite dilution, of the sort that decides what wet etches, cleans and polishes dissolve and keep in solution. A complex here has one central atom, and is given in its lowest form found, with whatever number of bound waters that has. Ions and ligands are crossed to fill series, so many of these species would really precipitate, polymerise or react further, or form too slowly to be seen, and none of that is considered.", "series": ["Exchange of hydroxide, oxide or water for H₃PO₄, to give M(III) with 2 × phosphate, at a net charge of 0", "Exchange of hydroxide, oxide or water for L, with a charge of 0, to give Sb(III) with 2 × L, at a net charge of 0", "Exchange of hydroxide, oxide or water for H₃PO₄, to give Sb(III) with n × phosphate, at a net charge of 0", "Exchange of hydroxide, oxide or water for H₃PO₄, to give Sb(III) with 2 × phosphate, at a net charge of q"], "method": {"solvent": "There are two models of the water, both inside a continuum. The fuller one gives each solute 12 explicit outer waters, beyond any that are bound to its centre. The other has no outer waters. The continuum has no hydrogen bonds, and hydrates small or highly charged ions too weakly, so without outer waters a reaction that neutralises charge is often too favourable by many powers of ten.", "structures": "The learned potential OrbMol-v2, with a cheap continuum and corrections from DFT, searched the number of bound waters, the donors, the protons' places, the shape and the conformation. The lowest forms were then relaxed in B3LYP-D4 by PySCF, in C-PCM water with SMD's radii, with def2-SVP on H to F, def2-TZVP on heavier atoms (less the main groups' f functions), and diffuse functions on N, chalcogens and halogens. They were ranked by their free energy in ωB97M-V, the main method, less 8 kJ/mol for each bound water, which is our estimate of its gain from outer waters. The lowest was given outer waters, as were any close second and any likely form with one or two more bound waters, which may last only among outer ones. The lowest of those was then taken, by that method and the potential's vibrations, or by DFT's own where those were in doubt. It's used in every method. The model with no outer waters uses the form from which that cluster was begun, which needn't be its own lowest. Except under its clusters, a species is described below as it is with no outer waters.", "outer_waters": "The learned potential searched about 250 arrangements of the outer waters on that form, and B3LYP-D4 relaxed the whole of the likeliest cluster in which the solute keeps its protons and ligands. Its vibrations are from one-sided differences of DFT's forces, less the potential's estimate of their anharmonic error. A solute X has the chemical potential of X(H₂O)₁₂, less that of (H₂O)₁₂ at a twelfth of the liquid's concentration. One minimum so stands for the liquid's many arrangements. Bound waters may come off as it relaxes, which leaves more than 12 outer ones, and those further ones are subtracted at water's own chemical potential. The solute's conformation isn't searched again among the waters, so it may keep an inner hydrogen bond that they would really open. A free ligand, or an ion with only water's ligands, usually has the mean of two or three independent searches. Any CCSD(T) value with outer waters is ωB97M-V's, plus what CCSD(T) changes in the reaction without them, in which each proton is for this counted as H₃O⁺ less H₂O. There is none if a species has another form among the waters.", "free_energies": "All methods share the terms for nuclear motion: a rigid rotor with B3LYP-D4's unscaled harmonic vibrations, from differences of its forces, with Grimme's free-rotor entropy for modes under about 100 cm⁻¹. Small imaginary wavenumbers, which waters' nearly free turns often give, count as real. The terms include the spin's multiplicity and the symmetry number, which for a complex and its clusters is that of its donors on the nearest ideal polyhedron, halved if it's chiral and its ligand isn't. A linear complex has the whole molecule's, if that is larger. Other forms, conformers and orbital degeneracy aren't counted. Solutes are at 1 mol/L, and water is the pure liquid.", "energies": "Final energies are single points by PySCF, in the def2-TZVPD basis with density fitting, in SMD's continuum of water at 25 °C, with SMD18's radii for Br and I and at least 2 Å for each metal. Elements past Kr have def2's scalar-relativistic core potentials, and there is no other relativity, no spin–orbit coupling and no counterpoise correction. The second continuum is C-PCM, with 1.2 times the van der Waals radii (1.32 Å for H, and at least 2.4 Å for metals) and no surface tensions. The values in a vacuum are on the same structures. There most ions with two or more negative charges don't bind their last electrons, which only the basis holds in. CCSD(T) is a composite estimate of its basis limit in a vacuum, with ωB97M-V's solvation energy added: Hartree–Fock in quadruple zeta, MP2's correlation extrapolated from triple and quadruple zeta (both by PySCF), and Psi4's DLPNO-CCSD(T) less its local MP2 in triple zeta, with its normal cut-offs, but for a tight one on pairs and looser ones on triples. The bases are jun-cc-pV(n+d)Z for H, B to F and Al to Cl, cc-pwCVnZ for the d block, and aug-cc-pwCVnZ less its highest diffuse shell for the heavier p block, with core potentials from Cu on. The d block's outer cores and the heavier p block's d shells are correlated, and other cores are frozen. On 14 small reactions of ours, the local approximation was 0.014 eV (0.6% of their mean size) from canonical CCSD(T) on average, and at most 0.04 eV (3%), and bound every complex a little too weakly.", "water": "With outer waters, a water molecule's chemical potential is the step from (H₂O)₁₂ to (H₂O)₁₃, by the means of about 16 searches of each. Without them, it's that of one molecule in the continuum, at 55.34 mol/L.", "properties": "Charges, spins and Wiberg's bond orders are of ωB97M-V's orbitals in SMD, in intrinsic atomic orbitals that are built on the free atoms' Hartree–Fock orbitals. The frontier levels are that calculation's too, where the lowest empty one is often a diffuse state, and the dipole is about the centre of mass.", "tests": "Of 464 species that were searched again with twice the starts, 13 came out over 14 kJ/mol lower with outer waters, which is 2.5 powers of ten in a constant, and 13 as much higher. The largest fall was 25 kJ/mol. Of 925 searches of outer waters on ions that had several, 1 ended over 25 kJ/mol above their middle one, or the lower of two. Such a stray is left out, but wouldn't be noticed in a complex with a ligand, which nearly always has only one. In 189 reactions with no outer waters, ωB97M-V/def2-QZVPPD was 2.9 kJ/mol from the main method on average (4.2% of their free energies' mean size). In 189 reactions with no outer waters, ωB97M-V by Psi4 was 0.9 kJ/mol from the main method on average (1.3% of their free energies' mean size).", "runs": "The runs below include those on rival forms, whose warnings needn't apply to the forms that are used."}, "results": [{"model": "with 12 outer waters", "equation": "[Sb(H₂PO₄)(OH)₂(H₂O)₂] + H₃PO₄ ⇌ [Sb(H₂PO₄)₂(OH)(H₂O)] + 2 H₂O", "known_error": "We found too few measured constants of this sort to check it. As a rough guide, this is the check of our binding constants. Against 553 binding constants that were measured, or follow from measured constants, ωB97M-V's values with 12 outer waters were 2.5 powers of ten off on average (50% of their mean size), with a mean error of +1.8.", "scatter": "Independent searches of one solute's outer waters scatter by about 6 kJ/mol, which here is a standard deviation of about 1.5 in the value.", "log₁₀ K of exchange": {"ωB97M-V": 2.4, "PBE0-D3(BJ)": 2.1, "r²SCAN-D4": 1.5, "CCSD(T)": 3.0}, "agreement": "The 4 methods agree in sign, and span 1.5, or 62% of ωB97M-V's value. They share the structures and the model of the water, whose errors aren't in that spread."}, {"model": "with no outer waters", "equation": "[Sb(H₂PO₄)(OH)₂(H₂O)₂] + H₃PO₄ ⇌ [Sb(H₂PO₄)₂(OH)(H₂O)] + 2 H₂O", "known_error": "We found too few measured constants of this sort to check it. As a rough guide, this is the check of our binding constants. Against 553 binding constants that were measured, or follow from measured constants, ωB97M-V's values with no outer waters were 9.3 powers of ten off on average (185% of their mean size), with a mean error of +9.3.", "log₁₀ K of exchange": {"ωB97M-V": 4.5, "PBE0-D3(BJ)": 5.0, "r²SCAN-D4": 4.0, "LC-ωPBE-D3(BJ)": 5.8, "CCSD(T)": 5.1}, "agreement": "The 5 methods agree in sign, and span 1.8, or 40% of ωB97M-V's value. They share the structures and the model of the water, whose errors aren't in that spread.", "in_another_continuum": {"ωB97M-V in C-PCM": 1.7}}], "free_energy's_parts_kJ_per_mol": {"ωB97M-V energy in a vacuum": -3.0, "ωB97M-V SMD solvation": -23.3, "B3LYP-D4 nuclear motion, with spin and symmetry": 0.5, "total with no outer waters": -25.9, "ωB97M-V change to the model with outer waters": 12.2, "total with 12 outer waters": -13.7}, "species": [{"species": "[Sb(H₂PO₄)(OH)₂(H₂O)₂]", "spin": "singlet", "coordination_number": 5, "shape": "irregular, and nearest to square pyramidal", "opposite_each_other": ["H₂O and OH", "H₂O and phosphoryl O of H₂PO₄"], "bonds_to_the_centre": [{"donor": "phosphoryl O of H₂PO₄", "B3LYP-D4_lengths_Å": [2.138], "ωB97M-V_bond_orders": [0.48]}, {"donor": "OH", "B3LYP-D4_lengths_Å": [2.039, 2.051], "ωB97M-V_bond_orders": [0.66, 0.64]}, {"donor": "H₂O", "B3LYP-D4_lengths_Å": [2.575, 2.75], "ωB97M-V_bond_orders": [0.18, 0.12]}], "ωB97M-V_charges_e": {"Sb": 1.65, "H₂PO₄": -0.88, "OH, on average": -0.48, "H₂O, on average": 0.09}, "the_ligands'_movable_protons_are_on": {"phosphoryl O": 2}, "most_positive_proton": {"on": "O", "ωB97M-V_charge_e": 0.428, "B3LYP-D4_bond_length_Å": 0.972}, "ωB97M-V_levels_eV": {"highest filled": -10.172, "lowest empty": 0.688}, "ωB97M-V_dipole_D": 23.83, "ωB97M-V_SMD_solvation_energy_kJ_per_mol": -233.8, "CCSD_T1_diagnostic": 0.0143, "B3LYP-D4_zero_point_energy_kJ_per_mol": 294.6, "symmetry_number": 0.5, "searched": {"relaxations by the learned potential": 660, "constitutions ranked by DFT": 55, "forms that DFT began to relax": 20}, "other_forms": [{"form": "[Sb(H₂PO₄)(OH)₂(H₂O)]", "spin": "singlet", "shape": "seesaw", "donors": {"phosphoryl O of H₂PO₄": 1, "OH": 2, "H₂O": 1}, "the_ligands'_movable_protons_are_on": {"phosphoryl O": 2}, "free_energy_above_it_with_no_outer_waters_kJ_per_mol": {"ωB97M-V": -3.9, "PBE0-D3(BJ)": -4.0, "r²SCAN-D4": -2.0, "LC-ωPBE-D3(BJ)": -6.1}}, {"form": "[Sb(H₂PO₄)(OH)₂]", "spin": "singlet", "shape": "trigonal pyramidal", "donors": {"phosphoryl O of H₂PO₄": 1, "OH": 2}, "the_ligands'_movable_protons_are_on": {"phosphoryl O": 2}, "free_energy_above_it_with_no_outer_waters_kJ_per_mol": {"ωB97M-V": -6.4, "PBE0-D3(BJ)": -6.3, "r²SCAN-D4": -1.2, "LC-ωPBE-D3(BJ)": -10.6}}], "forms_compared_with_outer_waters": {"about": "Each is from its own search, and as DFT left it. Their free energies are by ωB97M-V and the learned potential's vibrations, and are unsure by about 10 kJ/mol. ", "forms": [{"form": "[Sb(H₂PO₄)(OH)₂(H₂O)₂]", "spin": "singlet", "shape": "square pyramidal", "donors": {"phosphoryl O of H₂PO₄": 1, "OH": 2, "H₂O": 2}, "the_ligands'_movable_protons_are_on": {"phosphoryl O": 2}, "free_energy_kJ_per_mol": 0}, {"form": "[Sb(H₂PO₄)(OH)₂(H₂O)]", "spin": "singlet", "shape": "seesaw", "donors": {"phosphoryl O of H₂PO₄": 1, "OH": 2, "H₂O": 1}, "the_ligands'_movable_protons_are_on": {"phosphoryl O": 2}, "free_energy_kJ_per_mol": 0}]}, "its_clusters_with_outer_waters": [{"hydrogen_bonds_given_to_the_outer_waters": 6, "hydrogen_bonds_taken_from_them": 6, "ωB97M-V_charge_on_them_e": 0.07, "B3LYP-D4_bonds_to_the_centre_Å": {"phosphoryl O of H₂PO₄": [2.179], "OH": [2.046, 2.05], "H₂O": [2.511, 2.768]}, "ωB97M-V_chemical_potential_less_that_with_no_outer_waters_kJ_per_mol": 2.1}]}, {"species": "H₃PO₄", "spin": "singlet", "the_ligands'_movable_protons_are_on": {"phosphoryl O": 3}, "most_positive_proton": {"on": "O", "ωB97M-V_charge_e": 0.447, "B3LYP-D4_bond_length_Å": 0.974}, "ωB97M-V_most_negative_donor's_charge_e": -1.07, "ωB97M-V_levels_eV": {"highest filled": -11.411, "lowest empty": 0.732}, "ωB97M-V_dipole_D": 5.22, "ωB97M-V_SMD_solvation_energy_kJ_per_mol": -77.8, "CCSD_T1_diagnostic": 0.0125, "B3LYP-D4_zero_point_energy_kJ_per_mol": 125.3, "symmetry_number": 1, "searched": {"relaxations by the learned potential": 176, "constitutions ranked by DFT": 1, "forms that DFT began to relax": 5}, "its_clusters_with_outer_waters": [{"hydrogen_bonds_given_to_the_outer_waters": 3, "hydrogen_bonds_taken_from_them": 3, "ωB97M-V_charge_on_them_e": 0.23, "ωB97M-V_chemical_potential_less_that_with_no_outer_waters_kJ_per_mol": -22.8}, {"hydrogen_bonds_given_to_the_outer_waters": 3, "hydrogen_bonds_taken_from_them": 5, "ωB97M-V_charge_on_them_e": 0.2, "ωB97M-V_chemical_potential_less_that_with_no_outer_waters_kJ_per_mol": -31.6}, {"hydrogen_bonds_given_to_the_outer_waters": 3, "hydrogen_bonds_taken_from_them": 4, "ωB97M-V_charge_on_them_e": 0.23, "ωB97M-V_chemical_potential_less_that_with_no_outer_waters_kJ_per_mol": -32.0}]}, {"species": "[Sb(H₂PO₄)₂(OH)(H₂O)]", "spin": "singlet", "coordination_number": 4, "shape": "seesaw", "opposite_each_other": ["H₂O and phosphoryl O of H₂PO₄"], "bonds_to_the_centre": [{"donor": "phosphoryl O of H₂PO₄", "B3LYP-D4_lengths_Å": [2.067, 2.101], "ωB97M-V_bond_orders": [0.55, 0.51]}, {"donor": "OH", "B3LYP-D4_lengths_Å": [2.022], "ωB97M-V_bond_orders": [0.7]}, {"donor": "H₂O", "B3LYP-D4_lengths_Å": [2.502], "ωB97M-V_bond_orders": [0.21]}], "ωB97M-V_charges_e": {"Sb": 1.72, "H₂PO₄, on average": -0.7, "H₂O": 0.13, "OH": -0.44}, "the_ligands'_movable_protons_are_on": {"phosphoryl O": 4}, "most_positive_proton": {"on": "O", "ωB97M-V_charge_e": 0.443, "B3LYP-D4_bond_length_Å": 0.974}, "ωB97M-V_levels_eV": {"highest filled": -10.649, "lowest empty": 0.463}, "ωB97M-V_dipole_D": 25.66, "ωB97M-V_SMD_solvation_energy_kJ_per_mol": -273.3, "CCSD_T1_diagnostic": 0.0145, "B3LYP-D4_zero_point_energy_kJ_per_mol": 300.9, "symmetry_number": 0.5, "searched": {"relaxations by the learned potential": 308, "constitutions ranked by DFT": 31, "forms that DFT began to relax": 9}, "other_forms": [{"form": "[Sb(H₂PO₄)₂(OH)(H₂O)₂]", "spin": "singlet", "shape": "square pyramidal", "donors": {"phosphoryl O of H₂PO₄": 2, "H₂O": 2, "OH": 1}, "the_ligands'_movable_protons_are_on": {"phosphoryl O": 4}, "free_energy_above_it_with_no_outer_waters_kJ_per_mol": {"ωB97M-V": 1.9, "PBE0-D3(BJ)": -0.3, "r²SCAN-D4": -0.7, "LC-ωPBE-D3(BJ)": 3.2}}, {"form": "[Sb(HPO₄)(H₂PO₄)(H₂O)₂]", "spin": "singlet", "shape": "seesaw", "donors": {"phosphoryl O of HPO₄": 1, "phosphoryl O of H₂PO₄": 1, "H₂O": 2}, "the_ligands'_movable_protons_are_on": {"phosphoryl O": 3}, "free_energy_above_it_with_no_outer_waters_kJ_per_mol": {"ωB97M-V": 10.8, "PBE0-D3(BJ)": 4.8, "r²SCAN-D4": 4.2, "LC-ωPBE-D3(BJ)": 9.5}}], "B3LYP-D4_harmonic_wavenumbers_cm⁻¹": "30 41 58 67 106 109 132 146 165 183 197 208 214 229 237 259 294 358 376 390 399 416 433 457 461 498 518 519 530 536 544 802 820 834 874 916 930 951 962 979 1000 1022 1177 1188 1261 1290 1570 2876 2957 3734 3737 3749 3758 3813", "B3LYP-D4_atoms_Å": "Sb 0.000 0.000 0.000; O -1.502 1.238 -0.792; P -1.612 2.140 -2.048; O -2.472 1.387 -3.122; O -0.162 2.160 -2.735; O -2.145 3.495 -1.780; O -0.307 -1.276 -1.597; P -1.580 -1.949 -2.174; O -2.541 -2.249 -0.962; O -2.232 -1.192 -3.276; O -1.155 -3.357 -2.760; O 1.162 -2.084 0.752; O -1.570 -0.803 0.988; H 0.500 2.690 -2.257; H -2.296 -1.750 -0.117; H -2.360 0.380 -3.181; H -0.745 -3.969 -2.122; H 0.583 -2.865 0.722; H 1.463 -2.024 1.675; H -1.276 -1.363 1.727", "forms_compared_with_outer_waters": {"about": "Each is from its own search, and as DFT left it. Their free energies are by ωB97M-V and the learned potential's vibrations, and are unsure by about 10 kJ/mol. ", "forms": [{"form": "[Sb(H₂PO₄)₂(OH)(H₂O)]", "spin": "singlet", "shape": "seesaw", "donors": {"phosphoryl O of H₂PO₄": 2, "H₂O": 1, "OH": 1}, "the_ligands'_movable_protons_are_on": {"phosphoryl O": 4}, "free_energy_kJ_per_mol": 0}, {"form": "[Sb(H₂PO₄)₂(OH)(H₂O)₂]", "spin": "singlet", "shape": "square pyramidal", "donors": {"phosphoryl O of H₂PO₄": 2, "H₂O": 2, "OH": 1}, "the_ligands'_movable_protons_are_on": {"phosphoryl O": 4}, "free_energy_kJ_per_mol": 3}]}, "its_clusters_with_outer_waters": [{"hydrogen_bonds_given_to_the_outer_waters": 5, "hydrogen_bonds_taken_from_them": 6, "ωB97M-V_charge_on_them_e": 0.19, "B3LYP-D4_bonds_to_the_centre_Å": {"phosphoryl O of H₂PO₄": [2.059, 2.127], "OH": [2.02], "H₂O": [2.409]}, "ωB97M-V_chemical_potential_less_that_with_no_outer_waters_kJ_per_mol": -32.5}], "the_first_cluster's_B3LYP-D4_atoms_Å": "Sb 0.000 0.000 0.000; O -1.398 1.482 -0.611; P -1.593 2.480 -1.754; O -2.675 1.882 -2.746; O -0.217 2.520 -2.524; O -2.055 3.832 -1.308; O -0.570 -1.095 -1.649; P -1.950 -1.607 -2.154; O -2.818 -1.902 -0.857; O -2.631 -0.672 -3.098; O -1.731 -2.983 -2.851; O 0.823 -2.165 0.661; O -1.648 -0.555 1.029; H -0.150 3.212 -3.270; H -2.530 -1.349 -0.058; H -2.633 0.875 -2.895; H -1.143 -3.672 -2.350; H 0.069 -2.813 0.720; H 1.132 -2.016 1.594; H -1.477 -1.195 1.772; O 2.124 -3.344 -1.479; H 2.890 -3.877 -1.218; H 1.838 -2.881 -0.660; O -2.620 -0.227 4.717; H -3.575 -0.328 4.841; H -2.521 0.527 4.091; O 0.706 1.231 3.152; H 1.179 1.755 2.488; H -0.254 1.422 2.997; O -0.249 -4.684 -1.656; H -0.526 -4.684 -0.722; H 0.656 -4.277 -1.642; O -1.366 -2.183 3.206; H -1.859 -1.574 3.807; H -0.414 -2.011 3.383; O -1.345 -3.831 0.924; H -2.003 -3.397 0.352; H -1.513 -3.455 1.813; O -2.569 3.962 1.417; H -2.410 3.925 0.443; H -3.492 4.242 1.509; O 1.298 -1.417 3.195; H 2.048 -1.587 3.784; H 1.150 -0.434 3.195; O -0.088 4.351 -4.360; H -0.924 4.852 -4.156; H -0.214 3.992 -5.252; O -3.964 3.487 -4.672; H -3.589 2.861 -4.015; H -4.916 3.502 -4.489; O -1.990 1.592 2.722; H -2.033 0.894 2.030; H -2.235 2.436 2.269; O -2.404 5.500 -3.516; H -3.047 4.931 -3.997; H -2.311 5.037 -2.652"}], "run_times": ["a search by a learned potential (OrbMol-v2, with a cheap continuum), with single points by B3LYP-D4 in C-PCM water in PySCF (18 atoms): 188 s on 16 vCPUs (AMD EPYC).", "relaxation of the likeliest forms by B3LYP-D4 in C-PCM water, in PySCF, 3 runs (15 to 18 atoms): 326 to 598 s each on 8 vCPUs (AMD EPYC).", "a search by a learned potential (OrbMol-v2, with a cheap continuum), with single points and forces by B3LYP-D4 in C-PCM water in PySCF, 3 runs (15 to 23 atoms): 172 to 649 s each on 16 vCPUs (AMD EPYC, Intel Xeon).", "a search by a learned potential (OrbMol-v2, with a cheap continuum), with single points by B3LYP-D4 in C-PCM water in PySCF, 2 runs (3 to 8 atoms): 18 to 64 s each on 8 vCPUs (AMD EPYC).", "relaxation of the likeliest forms by B3LYP-D4 in C-PCM water, in PySCF, 2 runs (3 to 8 atoms): 17 to 136 s each on 4 vCPUs (AMD EPYC).", "vibrations by B3LYP-D4 in C-PCM water, in PySCF, 2 runs (3 to 8 atoms): 5 to 113 s each on 4 vCPUs (AMD EPYC).", "def2-TZVPD single points in PySCF, in four functionals in SMD water, and in ωB97M-V also in C-PCM and a vacuum, 16 runs (3 to 20 atoms): 11 to 857 s each on 4 vCPUs (AMD EPYC, Intel Xeon).", "vibrations by B3LYP-D4 in C-PCM water, in PySCF, 6 runs (12 to 23 atoms): 113 to 962 s each on 16 vCPUs (AMD EPYC, Intel Xeon).", "a search of outer waters by a learned potential (OrbMol-v2, with a cheap continuum), 7 runs (44 to 59 atoms): 549 to 1,378 s each on 32 vCPUs (AMD EPYC, Intel Xeon).", "relaxation with outer waters by B3LYP-D4 in C-PCM water, in PySCF, 5 runs (44 to 54 atoms): 554 to 1,199 s each on 16 vCPUs (AMD EPYC, Intel Xeon).", "def2-TZVPD single points in PySCF, in three functionals in SMD water, 3 runs (54 to 59 atoms): 718 to 996 s each on 32 vCPUs (AMD EPYC).", "def2-TZVPD single points in PySCF, in three functionals in SMD water, 4 runs (44 to 51 atoms): 518 to 886 s each on 16 vCPUs (AMD EPYC, Intel Xeon).", "vibrations with outer waters by B3LYP-D4 in C-PCM water, in PySCF, 9 runs (44 to 56 atoms): 1,465 to 2,902 s each on 32 vCPUs (AMD EPYC, Intel Xeon).", "relaxation of the likeliest forms by B3LYP-D4 in C-PCM water, in PySCF (23 atoms): 629 s on 16 vCPUs (Intel Xeon).", "def2-TZVPD single points in PySCF, in four functionals in SMD water, and in ωB97M-V also in C-PCM and a vacuum (23 atoms): 589 s on 8 vCPUs (AMD EPYC).", "relaxation with outer waters by B3LYP-D4 in C-PCM water, in PySCF, 2 runs (56 to 59 atoms): 687 to 993 s each on 32 vCPUs (AMD EPYC, Intel Xeon)."]}